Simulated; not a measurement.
{"film": "amorphous In–Hf–Zn oxide (In:Hf:Zn = 3:1:2)", "atoms_in_a_cell": {"In": 30, "Hf": 10, "Zn": 20, "O": 85}, "method": "Plane-wave PAW calculations in our DFT code, on periodic amorphous cells of 52 to 72 metal atoms, which a learned potential quenched and r²SCAN relaxed. The other methods are single points there, and the nuclei are at rest. DD-PBE0 has 1/ε∞ of exact exchange, and HISS is a double range-separated hybrid. DD-RSH-CAM has Thomas and Fermi's range here, counting any filled outer d shells, which isn't fitted to ε(q) as the published method's is. In the gaps that share is 0.251 and that range 1.27 Å⁻¹, while for ε∞ DD-PBE0's share is 1.11 over r²SCAN's ε∞ of the cell. The structures are from the one k-point (¼, ¼, ¼), and the levels and masses from a 2×2×2 mesh that includes Γ. Permittivities are by perturbation theory, with the field on a shifted 2×2×2 mesh in r²SCAN, and at that one k-point in DD-PBE0, which lowered a hybrid's ε∞ by 1% in a cell of InGaZnO₄. The middle of the smooth cutoff is at 540 eV, or 510 in the hybrids and 570 in TASK, and the ageing's trials were at 330.", "film's_making": "The film is modelled by 6 cubic and periodic cells of 145 atoms, with no surface and no hydrogen of their own. They're fully oxidised (In at +3, Hf at +4, Zn at +2), so no cation dopes them, and they have no carriers. A learned potential cooled each from a melt, at 30 K/ps from 1,900 to 700 K, at no pressure. Its cations began mixed at random, and cells so small can't show whether they would separate. 1 more of this film's cells was dropped for beginning to crystallise. r²SCAN relaxed the cells to zero pressure, though a cube keeps a shear stress, mostly of 1 to 2 GPa, and aged them: it put a vacancy (neutral, and +2) or a proton at each O, or a hydride beside each metal atom, relaxed, undid that and relaxed again, and kept forms that were over 0.04 eV lower with no O–O or metal–metal bond. A wider search can still find lower ones. A sputtered or ALD film isn't made so, and its structure may differ.", "definitions": "The gap is from the highest filled level to the lowest empty one. The former is a localised tail state, so it isn't a Tauc gap. An edge's zero is the electrostatic potential within 0.5 Å of the O nuclei, less the free atom's, as a mean. It depends on the PAW datasets, so only changes between films in one method mean anything. Those aren't band offsets, since the zero moves with O's neighbours, as a core level does. The mass is the mean of three at the conduction band's minimum, with no carriers. The ions' part is harmonic and at fixed strain, and one soft mode can raise it greatly, so a film's is its cells' median. A metal atom is bonded to each O within 2.65 Å for In, 2.75 Å for Hf and 2.5 Å for Zn. The number of atoms that a state is spread over is the inverse of the sum of their shares' squares. Bragg strength is the mean of the three largest |⟨exp(ik·r)⟩|², and crystal-like atoms are counted by Steinhardt's q₆, each for the more ordered of the cations and the anions. A cell that passed 0.35 or 25% was dropped.", "known_errors": "The following tests are of the same methods in amorphous In–Ga–Zn oxides, and not in this film. In one cell of InGaZnO₄, Γ alone gave gaps within 0.05 eV (1.1%) of this mesh's in r²SCAN, TASK, HSE06, PBE0, DD-RSH-CAM and G₀W₀, and finer meshes raised r²SCAN's ε∞ by 0.4%. G₀W₀'s gap there, at Γ, was 21% wider from HSE06 than from r²SCAN. Before any ageing, eight cells of InGaZnO₄ that were three times as large had mean gaps at Γ 11 ± 4% narrower in r²SCAN and 7 ± 2% in HSE06 than eight of 168 atoms (with standard errors). So the gap isn't converged in size, probably since a larger cell holds a deeper tail state. In r²SCAN those cells were 1.3 ± 0.8% denser, and their mean bonds 0.1 to 0.2% longer. For ten cells drawn at random across the films, r²SCAN in VASP (at 600 eV, with its own PAW datasets) gave gaps at Γ 1.2 to 2.7% narrower than our DFT code's, and pressures of 0.8 to 1.1 GPa, which our DFT code's stiffnesses turn into 0.8 to 1.2% more volume. With harder datasets, at 750 eV and Γ alone, one of them had −0.6 GPa.", "lab_check": "Measured amorphous oxides with Sn, Si or Mg were compared with the nearest of our films, or with a mean of two. Films with W, Al, Hf or any other added cation weren't checked, nor were any masses, edges or permittivities. Four densities, of In–Si and In–Sn oxides, were 7.2% off in r²SCAN (root mean square), and their changes by 60% of the measured ones, which misses our bars of 5 and 50%. In–Si's three were 5 to 9% too high and In–Sn's 4% too low, but they were measured in different ways. With no bar set, ours were 16 and 21% denser than an ALD Sn–Zn oxide and SnO₂ from solution. The peaks of nine In–O, Sn–O and Zn–O bond lengths were 0.8% off (root mean square), within our bar of 2%. Against six measured gaps of oxides with Sn or Mg, HSE06's were 17 to 45% too narrow (31% on average), which misses our bar of 15%, r²SCAN's 63% and TASK's 36%, while DD-RSH-CAM's were on average 18% too wide. HISS's and DD-PBE0's were 12 and 15% off, either way (root mean squares). No method gave the changes from film to film better than guessing none, though the papers' ways of reading a gap differ by about as much as their films do. A measured gap is an extrapolated onset, which leaves out the tail states that set these.", "cell": 6, "structure_in_r²SCAN": {"cube's_side_Å": 12.2257, "positions_Å": ["In 3.120 6.669 0.484", "In 4.768 6.247 5.744", "In 11.740 7.908 11.968", "In 2.913 2.952 0.842", "In 1.133 5.474 6.506", "In 2.369 9.764 1.258", "In 5.027 4.063 11.016", "In 8.270 9.770 1.068", "In 2.501 7.669 4.288", "In 8.159 6.062 10.023", "In 9.414 11.273 8.384", "In 1.958 4.665 3.439", "In 11.489 8.380 5.803", "In 11.362 3.113 4.462", "In 10.617 11.324 11.877", "In 11.198 6.367 3.410", "In 7.704 9.486 10.372", "In 8.601 4.026 2.235", "In 6.309 4.167 7.713", "In 0.091 4.701 0.872", "In 6.337 6.604 0.518", "In 5.001 0.093 6.104", "In 3.842 2.808 5.039", "In 9.464 0.818 2.401", "In 4.742 7.150 9.486", "In 1.570 6.488 9.705", "In 7.897 7.469 3.783", "In 4.260 0.004 2.628", "In 1.718 9.693 10.336", "In 2.322 8.833 7.179", "Hf 1.803 2.950 9.356", "Hf 10.702 7.807 8.700", "Hf 6.862 0.658 0.059", "Hf 1.025 0.623 2.223", "Hf 6.495 0.894 9.076", "Hf 8.203 10.736 4.667", "Hf 10.921 4.523 10.326", "Hf 7.712 7.544 6.981", "Hf 8.419 1.428 6.196", "Hf 9.860 4.833 7.189", "Zn 5.003 9.778 11.790", "Zn 4.864 8.405 2.539", "Zn 9.452 1.980 9.787", "Zn 7.179 4.424 4.948", "Zn 5.004 4.679 2.657", "Zn 3.467 0.293 11.289", "Zn 7.851 3.339 11.821", "Zn 9.369 6.579 0.488", "Zn 2.056 10.956 4.965", "Zn 11.202 0.051 4.938", "Zn 5.214 9.449 5.627", "Zn 5.631 10.154 8.422", "Zn 0.261 0.347 10.026", "Zn 2.902 12.222 8.162", "Zn 1.387 1.477 5.895", "Zn 0.055 10.937 7.529", "Zn 11.392 2.070 0.144", "Zn 11.330 1.827 7.673", "Zn 11.247 9.940 2.634", "Zn 6.611 1.757 3.286", "O 10.120 11.299 3.659", "O 10.427 3.349 8.511", "O 8.380 3.555 6.233", "O 6.752 10.611 12.019", "O 2.722 7.892 2.267", "O 10.527 9.435 0.803", "O 1.759 10.563 8.376", "O 10.879 8.392 3.854", "O 5.327 4.085 5.853", "O 0.979 2.191 7.699", "O 6.204 5.897 10.624", "O 4.236 10.223 2.129", "O 8.003 5.222 0.638", "O 11.283 0.046 8.468", "O 3.224 10.543 11.578", "O 0.316 7.410 7.388", "O 3.255 1.250 6.506", "O 1.273 9.154 5.290", "O 0.847 6.374 4.478", "O 9.832 6.984 6.743", "O 10.847 9.534 7.508", "O 4.747 5.134 0.779", "O 4.997 1.236 4.302", "O 0.220 3.157 10.386", "O 11.327 0.494 1.401", "O 5.649 8.954 9.999", "O 2.066 5.035 1.304", "O 9.694 10.181 10.233", "O 11.162 6.594 1.297", "O 6.280 10.954 5.133", "O 6.299 7.019 2.564", "O 8.276 8.821 5.516", "O 6.067 8.677 7.239", "O 7.950 9.461 3.027", "O 0.765 10.751 2.152", "O 8.780 11.785 0.793", "O 7.962 7.990 12.152", "O 4.768 8.014 0.393", "O 7.840 1.271 10.620", "O 1.606 8.279 12.079", "O 5.377 0.434 10.825", "O 3.782 5.605 3.946", "O 5.312 6.046 7.820", "O 6.096 0.500 1.902", "O 0.359 11.026 11.197", "O 6.491 1.399 6.931", "O 7.340 11.090 8.933", "O 2.450 0.023 3.631", "O 9.023 11.571 6.312", "O 0.560 11.849 5.920", "O 1.744 4.823 8.440", "O 0.289 1.448 3.953", "O 3.573 10.428 6.186", "O 5.801 2.943 9.235", "O 4.592 8.081 4.533", "O 3.415 5.998 10.678", "O 6.992 6.338 5.442", "O 6.050 2.707 12.198", "O 9.165 5.818 3.417", "O 10.774 1.023 10.893", "O 8.627 1.142 8.213", "O 4.855 11.907 8.251", "O 3.481 3.167 2.867", "O 10.610 3.882 0.110", "O 2.820 8.144 9.121", "O 11.370 4.651 5.896", "O 2.832 6.901 6.354", "O 3.146 3.150 10.998", "O 7.982 5.518 7.965", "O 2.188 0.878 9.806", "O 10.505 1.694 5.893", "O 8.293 2.128 1.142", "O 0.023 8.239 9.923", "O 10.934 5.772 8.680", "O 8.506 7.989 8.903", "O 1.888 3.667 5.340", "O 0.867 2.487 1.145", "O 12.067 4.463 2.986", "O 10.033 6.652 10.817", "O 8.020 0.693 4.251", "O 0.255 5.762 11.176", "O 6.701 3.743 3.230", "O 2.915 0.761 1.019", "O 9.725 2.720 3.324", "O 8.863 4.073 10.369"], "greatest_shear_stress_from_being_held_cubic_GPa": 2.0}, "network_in_r²SCAN": {"percent_of_atoms_by_their_number_of_bonds": {"In": {"5": 47, "6": 53}, "Hf": {"5": 10, "6": 50, "7": 40}, "Zn": {"4": 75, "5": 25}, "O": {"3": 32, "4": 67, "5": 1}}, "bonds'_quartiles_Å": {"In–O": [2.117, 2.157, 2.229], "Hf–O": [2.064, 2.126, 2.205], "Zn–O": [1.951, 1.989, 2.03]}, "percent_of_linked_polyhedra_that_share": {"a corner": 74, "an edge": 25, "a face": 1}, "radius_of_a_cell's_widest_void_to_the_nuclei_Å": 2.5, "Bragg_strength": 0.19, "percent_of_crystal-like_atoms": 1, "mean_Bader_charges_e": {"In": 1.93, "Hf": 2.7, "Zn": 1.3, "O": -1.31}}, "edge_states_in_HSE06": {"highest_filled": {"atoms_that_it_is_spread_over": 4, "percent_on": {"In": 3, "Hf": 1, "Zn": 4, "O": 93}}, "lowest_empty": {"atoms_that_it_is_spread_over": 116, "percent_on": {"In": 33, "Hf": 3, "Zn": 11, "O": 54}}}, "warnings_on_these_values": ["permittivities: soft_polar_mode", "DD-PBE0's ε∞: coarse_field_mesh"], "values": {"gap, in eV": {"r²SCAN": 1.26, "TASK": 2.1, "HSE06": 2.25, "HISS": 3.13, "DD-PBE0": 2.96, "DD-RSH-CAM": 3.67}, "valence edge against a reference at the O atoms, in eV": {"r²SCAN": -10.02, "TASK": -10.5, "HSE06": -10.76, "HISS": -11.78, "DD-PBE0": -11.18, "DD-RSH-CAM": -11.93}, "conduction edge against a reference at the O atoms, in eV": {"r²SCAN": -8.76, "TASK": -8.4, "HSE06": -8.51, "HISS": -8.65, "DD-PBE0": -8.22, "DD-RSH-CAM": -8.26}, "electron's effective mass, in m₀": {"r²SCAN": 0.269, "TASK": 0.326, "HSE06": 0.288}, "optical permittivity ε∞": {"r²SCAN": 4.44, "DD-PBE0": 4.01}, "ions' part of the static permittivity": {"r²SCAN": 14.8}, "density, in g/cm³": {"r²SCAN": 7.18}, "mean In–O bond, in Å": {"r²SCAN": 2.18}, "mean Hf–O bond, in Å": {"r²SCAN": 2.14}, "mean Zn–O bond, in Å": {"r²SCAN": 2.015}, "mean number of bonds of In": {"r²SCAN": 5.53}, "mean number of bonds of Hf": {"r²SCAN": 6.3}, "mean number of bonds of Zn": {"r²SCAN": 4.25}, "mean number of bonds of O": {"r²SCAN": 3.69}}, "ageing_in_r²SCAN": {"trials": 529, "distinct_lower_forms_found,_summed_over_their_rounds": 1, "lower_forms_taken": 1, "each_cell's_fall_in_energy_eV": [0.06], "like_trials_afterwards_at_random_sites": 24, "falls_of_over_0.04_eV_in_those": []}, "note_on_the_runs": "A run of the ageing, or of its test, holds up to about 50 relaxations, of which only the longest gives the steps and atoms below. A figure in a warning there is one run's.", "run_times": ["anneals by molecular dynamics, and relaxations with a learned potential, and not DFT, 3 runs (145 atoms): 122 to 850 s each on one shared H100.", "r²SCAN relaxation of the atoms and the volume, in our DFT code, 2 runs (145 atoms): 104 to 117 s each on 16 vCPUs (Intel Xeon).", "rough r²SCAN relaxations that age the cell, in our DFT code, 177 runs (144 to 146 atoms): 196 to 1,881 s each on 8 vCPUs (AMD EPYC, Intel Xeon).", "r²SCAN relaxations of the ageing's lower forms, in our DFT code (145 atoms): 94 s on 16 vCPUs (Intel Xeon).", "permittivities by perturbation theory, in r²SCAN and then DD-PBE0, in our DFT code (145 atoms): 89 s on one H100.", "single points in r²SCAN, TASK, HSE06, HISS, DD-PBE0, DD-RSH-CAM, with the search for lower states, in our DFT code (145 atoms): 186 s on one H100.", "effective masses by perturbation theory, in r²SCAN, TASK and HSE06, in our DFT code (145 atoms): 36 s on one H100.", "r²SCAN relaxations that test the cell's ageing, in our DFT code (144 atoms): 2,095 s on 16 vCPUs (Intel Xeon)."]}